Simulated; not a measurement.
{"formula": "Ca4SiN4", "space_group": "P2_1/c", "property": "surface energy and band edges", "of": {"face": "(1 0 -1)", "termination": "Ca, with Ca at 0.27 Å and 2 N at 0.67 Å beneath it as cut"}, "method": {"name": "r²SCAN on a slab, with HSE06 for the band edges that are marked so", "program": "dft", "known_error": "In our tests on ten faces, ionisation energies were on average 0.4 eV off in HSE06 and 0.8 in r²SCAN, and up to 1.1 and 1.7 too low (MgO), and seven faces' affinities 0.3 and 0.4 eV off on average, and up to 0.9 and 1.2; the surface energy is untested."}, "notes": ["The band edges are the crystal's own, and leave out the face's states in the gap.", "The cut parts a slightly buckled plane of atoms, and a face that ends in the whole plane can have very different values.", "The cut breaks 21.9 Ca–N (2.35 to 2.73 Å) bonds per nm², for the two new faces together.", "The slab is bare and stoichiometric. A learned potential (PET-OMat) chose its cut and starting positions, from which r²SCAN relaxed it, with its middle held. A reconstruction may have been missed.", "The remaining notes are on the crystal's structure and ground state.", "The gap in r²SCAN is typically 20 to 30% too narrow, by our tests."], "caution": "Some of these results are doubtful; see the notes after them.", "values": {"surface_energy_J_per_m2": 1.38, "ionisation_energy_eV": 2.68, "electron_affinity_eV": 0.84, "ionisation_energy_hse06_eV": 3.01, "electron_affinity_hse06_eV": 0.55, "gap_at_face_eV": 1.25, "empty_surface_states_below_conduction_bottom_eV": 0.6, "tensile_surface_stress_averaged_over_directions_N_per_m": 1.5, "outer_atoms_move_out_from_slab_middle_A": {"Ca": -0.35}}, "structure": {"cell": {"a": 9.138, "b": 5.958, "c": 10.952, "beta": 116.29}, "sites": [["Ca", "4e", 0.0459, 0.0805, 0.3787], ["Ca", "4e", 0.149, 0.0776, 0.154], ["Ca", "4e", 0.3548, 0.6514, 0.2317], ["Ca", "4e", 0.4194, 0.244, 0.4563], ["Si", "4e", 0.233, 0.6464, 0.4516], ["N", "4e", 0.0941, 0.7458, 0.5114], ["N", "4e", 0.1626, 0.0684, 0.8256], ["N", "4e", 0.3001, 0.621, 0.8885], ["N", "4e", 0.3984, 0.5306, 0.6047]], "relaxed_in": "r²SCAN", "starting_structure": "a measured one from the Crystallography Open Database", "slab": {"atoms": 108, "thickness_A": 25.1, "surface_cell": {"a": 5.96, "b": 10.71, "gamma": 90.0}}}, "ground_state": {"method": "r²SCAN", "program": "dft", "energy_above_hull_meV_per_atom": 0, "magnetic_order": "none"}, "notes_on_the_results": {"notes": ["The lowest of the face's empty states lies only 1.44 eV under the vacuum level, and so may reach well outside the face.", "Another cut of this face gives 1.23 J/m².", "The remaining notes are on the crystal's structure and ground state.", "Learned potentials relaxed some other structures of this formula and put them higher, and DFT didn't calculate them, so one may still be lower."]}, "run_times": {"this_property": ["The learned potential PET-OMat, first guess at the structure, which DFT may not use (36 atoms): 9 s on 4 vCPUs (AMD EPYC).", "The learned potential PET-OMat, screening and relaxations of candidate slabs, 4 runs: from 92 s (at most 128 atoms, 1 face) to 7.7 min (at most 128 atoms, 13 faces) on 16 vCPUs, summing to 16 min.", "r²SCAN relaxation in a fixed cell (72 atoms, 6 k-points, cell with vacuum, 6 steps): 77 s on 16 vCPUs (AMD EPYC).", "r²SCAN single point, 3 runs: from 28 s (36 atoms, 24 k-points) to 3.7 min (72 atoms, 20 k-points, cell with vacuum) on 4 vCPUs, summing to 4.6 min.", "r²SCAN relaxation in a fixed cell, 7 runs (cell with vacuum): from 38 s (72 atoms, 6 k-points, 6 steps) to 1.7 min (108 atoms, 12 k-points, 4 steps) on 16 vCPUs (AMD EPYC), summing to 6.9 min.", "r²SCAN single point, 11 runs (cell with vacuum): from 20 s (72 atoms, 6 k-points) to 1.8 min (108 atoms, 20 k-points) on 16 vCPUs (AMD EPYC), summing to 7.9 min.", "r²SCAN single point (36 atoms, 24 k-points): 35 s on 4 vCPUs (AMD EPYC).", "r²SCAN single point with band energies, 5 runs: from 10 s (36 atoms, 24 k-points, bands at 1 k-point) to 3.1 min (108 atoms, 20 k-points, bands at 18 k-points, cell with vacuum) on 16 vCPUs (AMD EPYC), summing to 10 min.", "r²SCAN single point with band energies (36 atoms, 18 k-points, bands at 1 k-point): 21 s on 4 vCPUs (AMD EPYC).", "HSE06 single point (36 atoms, 24 k-points): 36 s on 32 vCPUs (Intel Xeon).", "HSE06 single point, 4 runs (72 atoms, 6 k-points, cell with vacuum): 2.0 to 2.9 min each on 16 vCPUs (AMD EPYC), summing to 10 min.", "Together these used 15 vCPU-hours.", "These runs were for 4 cuts of its faces together."]}}